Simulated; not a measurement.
{"formula": "MgRu2Sn", "space_group": "P4/mmm", "property": "Bader charges", "method": {"name": "r²SCAN, with Bader's analysis of the density", "program": "our DFT code", "known_error": "In our tests on over 100 crystals, our DFT code's and VASP's mean charges of an element differed by 0.01 e in the median, and by about 0.3 e at most, in perchlorates, where our DFT code's match a calculation with all the electrons."}, "notes": ["A Bader charge is not an oxidation state: in a salt it's usually smaller, and in an alloy it also counts how the atoms share the space.", "Our own script averages the atoms' charges, and gives any maximum of the density on a bond between two like atoms of a non-metal or metalloid to those atoms.", "Electrons between the atoms, as in an electride, count as an atom's unless the density has a maximum there.", "The values leave out spin–orbit coupling."], "caution": "The crystal's structure or ground state is in some doubt; see the notes after the results.", "structure": {"cell": {"a": 4.42, "c": 3.193}, "sites": [["Mg", "1a", 0, 0, 0], ["Ru", "2e", 0, 0.5, 0.5], ["Sn", "1c", 0.5, 0.5, 0]], "relaxed_in": "r²SCAN", "starting_structure": "a calculated one from the Open Quantum Materials Database"}, "values": {"mean_charges_e": {"Mg": 1.6, "Ru": -1.0, "Sn": 0.41}, "mean_basin_volumes_Å3": {"Mg": 5.0, "Ru": 20.5, "Sn": 16.3}}, "ground_state": {"method": "r²SCAN", "program": "our DFT code", "energy_above_hull_meV_per_atom": 80, "magnetic_order": "ferromagnetic", "kind_of_order_is_decided_in_this_method": false}, "notes_on_the_results": {"notes": ["The remaining notes are on the crystal's structure and ground state.", "Another structure of this formula, one from the Materials Project in space group Fm-3m, lies 38 meV per atom below the crystal.", "The magnetic order is undecided, since the lowest states are too close to rank with confidence. DFT often gives a metal weak moments that the real one lacks, so this one's may not be real.", "Spin–orbit coupling takes the ground state's largest spin moment from 0.18 to 0.10 μB."]}, "run_times": {"this_property": ["Our DFT code, r²SCAN single point with Bader charges (4 atoms, 3,328 k-points, spin-polarised): 95 s on 4 vCPUs (Intel Xeon)."]}}